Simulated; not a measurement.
{"formula": "Mn4FeAl5", "space_group": "P4/mmm", "property": "a calculation that gave no result", "of": {"calculation": "the Boltzmann equation for a magnet"}, "method": {"name": "An attempt at harmonic phonons and their coupling to each spin's electrons by linear response in PBEsol, without spin–orbit coupling, and then at the Boltzmann equation", "program": "dft"}, "notes": ["The remaining notes are on the crystal's structure and ground state.", "r²SCAN puts the magnetic metals Cr, Fe and Co too low in energy beside many of their compounds, so one that has been made can seem unstable, most of all where that element is among its competing phases.", "r²SCAN can give a metal moments that are too large, or that the real one lacks, and can choose the wrong order.", "r²SCAN's large moments on Mn made several metals' volumes over 5% too large in our tests."], "structure": {"cell": {"a": 2.76, "c": 17.943}, "sites": [["Mn", "2g", 0, 0, 0.1975], ["Mn", "2g", 0, 0, 0.3994], ["Fe", "1a", 0, 0, 0], ["Al", "1d", 0.5, 0.5, 0.5], ["Al", "2h", 0.5, 0.5, 0.0974], ["Al", "2h", 0.5, 0.5, 0.2985]], "relaxed_in": "r²SCAN", "starting_structure": "a calculated one from the Alexandria database"}, "ground_state": {"method": "r²SCAN", "program": "dft", "energy_above_hull_meV_per_atom": 12, "magnetic_order": "antiferromagnetic"}, "notes_on_the_results": {"notes": ["No value is given. PBEsol loses or turns 44% of its moments, so the response would be of another state than the ground state's. Either state may be the real one. PBEsol relaxes it to a rather different crystal. Its electrons' response to the phonons didn't converge. The run wasn't on the structure given, but on the one to which it relaxes again in PBEsol."]}, "run_times": {"this_calculation": ["PBEsol single point (20 atoms, 64 k-points, spin-polarised): 38 s on 4 vCPUs (Intel Xeon).", "PBEsol single point (20 atoms, 338 k-points, spin-polarised): 18 s on 16 vCPUs (Intel Xeon).", "PBEsol relaxation, 2 runs (20 atoms, 196 k-points, spin-polarised): 12 s (2 steps) and 2.1 min (10 steps) on 16 vCPUs (Intel Xeon).", "PBEsol DFPT electron–phonon coupling with its ground state and Boltzmann resistivity, with its SCF unconverged (20 atoms, 432 k-points, 16-point q-mesh, spin-polarised): 1.8 min on 60 vCPUs (AMD EPYC).", "Together these used 2.5 vCPU-hours."]}}